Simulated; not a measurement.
{"formula": "NaCuCrSe3", "space_group": "P2_1/m", "property": "relaxed structure and formation energy", "method": {"name": "r²SCAN", "program": "dft", "known_error": "On magnetic metals in our tests, it missed measured formation enthalpies by 0.08 eV per atom and volumes by 2% on average. Its competing phases and elements may have used any of our builds. Put on one zero, their energies agreed within 0.13 meV per atom in nine of ten, but about one magnetic run in fifty ended in another state."}, "notes": ["A learned potential took the relaxation's first steps, and DFT finished it. No distortion of lower symmetry was looked for, except any that an order of spins or orbitals brings, so the crystal may be unstable against one.", "The hull is built from a list of measured and predicted phases of these elements, in the same method. Most of those were relaxed by a learned potential and then loosely by DFT, which in a few left the potential's cell as it was.", "In our tests the cohesive energies of 22 transition metals missed by 0.4 eV per atom on average, and a compound carries its elements' errors in proportion.", "The states at the Fermi level are averaged over about 0.1 eV.", "A label such as Se1 counts that element's sites, in the structure's order.", "The formation energy is relative to bcc Na, fcc Cu, antiferromagnetic bcc Cr and trigonal Se.", "Our list of phases has no other structure of this formula, so none was compared.", "Without a U, r²SCAN can turn an insulating sulfide or selenide with moments into a metal, as r²SCAN did GaV₄S₈ in our tests, though most such metals had no gap in HSE06 either.", "r²SCAN can give a metal moments that are too large, or that the real one lacks, and can choose the wrong order."], "caution": "Some of these results are doubtful; see the notes after them.", "structure": {"cell": {"a": 7.958, "b": 3.694, "c": 8.995, "beta": 109.14}, "sites": [["Na", "2e", 0.2109, 0.25, 0.2441], ["Cu", "2e", 0.0805, 0.25, 0.5972], ["Cr", "2e", 0.6762, 0.25, 0.1541], ["Se", "2e", 0.1127, 0.25, 0.8675], ["Se", "2e", 0.5474, 0.25, 0.856], ["Se", "2e", 0.7566, 0.25, 0.459]], "relaxed_in": "r²SCAN", "before_relaxation": {"source": "a calculated one from the Alexandria database", "space_group": "P2_1/m", "cell": {"a": 7.885, "b": 3.7, "c": 9.108, "beta": 109.44}, "sites": [["Na", "2e", 0.2224, 0.25, 0.2589], ["Cu", "2e", 0.0792, 0.25, 0.6018], ["Cr", "2e", 0.6825, 0.25, 0.1587], ["Se", "2e", 0.1098, 0.25, 0.8696], ["Se", "2e", 0.5472, 0.25, 0.8622], ["Se", "2e", 0.7485, 0.25, 0.4523]]}}, "values": {"formation_energy_eV_per_atom": -0.768, "energy_above_hull_meV_per_atom": 37, "cohesive_energy_eV_per_atom": 3.44, "band_gap_eV": 0.0, "states_at_fermi_level_per_eV_per_atom": 0.28, "unenhanced_sommerfeld_coefficient_mJ_per_K2_per_mol_of_atoms": 0.67, "density_g_per_cm3": 4.99, "volume_Å3_per_atom": 20.82, "magnetic_order": "ferromagnetic", "kind_of_order_is_decided_in_this_method": false, "net_moment_μB_per_formula_unit": 2.52, "dimensions_of_bonding": 3, "is_polar": false, "nearest_neighbours_Å": {"Cu–Se": 2.36, "Cr–Se": 2.54, "Na–Se": 3.01}, "neighbours": {"Na": "7 Se at 3.01 to 3.22 Å", "Cu": "4 Se (1 at 2.36, 2 at 2.40 and 1 at 2.47 Å), 2 Cu at 2.58 Å and 2 Cr at 3.05 Å [CuSe₄ tetrahedron, angles 100 to 116°]", "Cr": "6 Se (1 at 2.54, 4 at 2.55 and 1 at 2.60 Å) and 2 Cu at 3.05 Å [CrSe₆ octahedron, angles 86 to 98°]", "Se1": "1 Cu at 2.36 Å, 2 Cr at 2.55 Å and 3 Na (2 at 3.06 and 1 at 3.22 Å)", "Se2": "3 Cr (1 at 2.54 and 2 at 2.55 Å) and 2 Na at 3.01 Å", "Se3": "3 Cu (2 at 2.40 and 1 at 2.47 Å), 1 Cr at 2.60 Å and 2 Na at 3.19 Å"}, "shortest_distances_of_other_pairs_Å": {"Na–Cu": 3.6, "Na–Na": 3.69, "Cr–Cr": 3.69}, "lowest_mixture_of_other_formulas": [{"formula": "NaCrSe2", "space_group": "R-3m", "share_of_atoms": 0.667, "formation_energy_eV_per_atom": -1.105, "structure_is_from": "the Materials Project"}, {"formula": "CuSe", "space_group": "P-3m1", "share_of_atoms": 0.333, "formation_energy_eV_per_atom": -0.203, "structure_is_from": "our own calculations"}], "energy_above_that_mixture_meV_per_atom": 37}, "notes_on_the_results": {"notes": ["Through its 7 Se, Na shares faces with 2 Na, edges with 2 Na, 3 Cu and 4 Cr, and corners with 3 Cu and 6 Cr. Through its 4 Se, Cu shares edges with 3 Na, 2 Cu and 2 Cr, and corners with 3 Na, 2 Cu (Cu–Se–Cu 100°) and 1 Cr. Through its 6 Se, Cr shares edges with 4 Na, 2 Cu and 4 Cr, and corners with 6 Na and 1 Cu.", "The magnetic order is undecided, since the lowest states are too close to rank with confidence.", "Its electrons could fill whole bands, but these overlap the next by at least 1.09 eV."]}, "run_times": {"relaxation_and_ground_state": ["The learned potential PET-OMat, first guess at the structure, which DFT may not use (12 atoms): 14 s on 4 vCPUs (AMD EPYC).", "r²SCAN single point, 2 runs (12 atoms): 23 s (36 k-points, spin-polarised) and 26 s (180 k-points, light settings) on 4 vCPUs (Intel Xeon).", "r²SCAN single point, 15 runs (spin-polarised): from 19 s (12 atoms, 180 k-points, light settings) to 98 s (48 atoms, 60 k-points, light settings) on 16 vCPUs (Intel Xeon), summing to 9.2 min.", "r²SCAN relaxation (12 atoms, 168 k-points, spin-polarised, 6 steps): 46 s on 16 vCPUs (Intel Xeon).", "r²SCAN single point with band energies (12 atoms, 360 k-points, bands at 261 k-points, spin-polarised): 2.0 min on 16 vCPUs (Intel Xeon).", "Together these used 3.3 vCPU-hours."]}}